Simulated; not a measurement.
{"formula": "Li2AcPuO6", "space_group": "R-3", "property": "magnetic ordering temperature, exchange couplings and magnons", "method": {"name": "r²SCAN+U (U = 1 eV on Pu) fit to collinear orders' energies, with a classical Monte Carlo", "program": "The DFT code and UppASD 6.0.2", "known_error": "Our tests had too few crystals with such spins to give its error."}, "notes": ["The couplings are from the energies of collinear orders, with the relaxed crystal held. 14 runs were made, in cells of up to 40 atoms. The k-meshes have 18 to 49 points.", "The Curie–Weiss temperature is much rougher than an ordering temperature, and can have the wrong sign where couplings compete.", "With the same couplings, quantum spins S would have mean-field and Curie–Weiss temperatures (S + 1)/S times as large as these classical ones.", "With a U the couplings and magnons may still be too strong. Classical spins order too low, which can hide that in the temperature.", "The remaining notes are on the crystal's structure and ground state.", "With spin–orbit coupling a gap in r²SCAN+U is usually too narrow, so it needn't be nearer the real one than the gap without.", "r²SCAN+U can choose the wrong magnetic order, or give one to a crystal that really has none."], "caution": "Some of these results are doubtful; see the notes after them.", "structure": {"cell": {"a": 5.328, "c": 17.025}, "sites": [["Li", "6c", 0, 0, 0.1943], ["Ac", "3a", 0, 0, 0], ["Pu", "3b", 0, 0, 0.5], ["O", "18f", 0.0012, 0.3105, 0.5662]], "relaxed_in": "r²SCAN+U (U = 1 eV on Pu)", "starting_structure": "a calculated one from the Alexandria database"}, "values": {"neel_temperature_K": null}, "ground_state": {"method": "r²SCAN+U", "program": "dft", "energy_above_hull_meV_per_atom": 33, "magnetic_order": "antiferromagnetic"}, "notes_on_the_results": {"notes": ["Because of the f moments of Pu, none of the figures below is given as a value.", "They are fitted to E = −Σ J e·e over pairs of unit vectors, so a positive J favours parallel spins. There are 4 couplings, out to 9.2 Å, which take in those of longer bonds. The fit misses the energies by 0.00 meV per spin, where those energies span 1.5 meV per spin. The spins are Pu 1.0 μB, as their shares of the net moment when all are parallel. Spin–orbit coupling is left out, and the functional describes the f moments of Pu badly, so what follows may be far from the truth.", "The chief couplings in meV, each with the first atom's number of such neighbours and how their spins lie: Pu–Pu +0.13 (6 at 5.33 Å, parallel), +0.01 (6 at 6.46 Å, opposed), −0.17 (6 at 8.37 Å, opposed), 0.00 (6 at 9.23 Å, parallel).", "All of one atom's couplings add up to: Pu +1.73 meV. In such a sum each counts as positive where it favours this order. In the model, parallel spins lie 0.94 meV per spin above this order, with the structure held.", "In the model this order is stable against every small turn, so no spiral, canting or other order lies lower.", "In a classical Monte Carlo (UppASD) it orders at 5.6 K, against 6.7 K in mean field. The Curie–Weiss temperature is −0.56 K for these classical spins.", "Magnons, by UppASD's linear spin-wave theory without anisotropy: their band is 4.3 meV wide, and long waves travel at 1.6 km/s.", "The remaining notes are on the crystal's structure and ground state.", "The ground state's moments on plutonium are the spins alone, without the orbital moments that spin–orbit coupling brings. The real moments on plutonium, and their order, may be quite different, or they may vanish."]}, "run_times": {"this_property": ["r²SCAN+U single point, 2 runs (20 atoms, 49 k-points, spin-polarised): 49 to 60 s each on 4 vCPUs (Intel Xeon).", "r²SCAN+U single point, 12 runs (spin-polarised): from 10 s (20 atoms, 36 k-points) to 90 s (40 atoms, 24 k-points) on 16 vCPUs, summing to 8.4 min.", "UppASD, classical Heisenberg Monte Carlo temperature scan with the model's ground state and spin waves (2 spins and 24 couplings per cell, supercells of some thousands of spins): 24 s on 16 vCPUs (AMD EPYC).", "Together these used 2.5 vCPU-hours."]}}